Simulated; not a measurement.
{"formula": "AgMnAsS3", "space_group": "P4_322", "property": "orbital make-up of the electronic states", "method": {"name": "r²SCAN, with Löwdin's projections of the states", "program": "our DFT code", "known_error": "In our tests on 61 crystals, our DFT code and VASP agreed within 0.05 eV on a centre and 1 point on a share nine times in ten, but another choice of orbitals often changes a share by 10 to 60% of itself, and typically moves a centre by 0.1 eV, or by 0.3 for an early metal's d and 0.7 for a metal's p."}, "notes": ["Our DFT code projects the states on free atoms' orbitals, made orthogonal by Löwdin's method, and our own script averages over energy, so counts and shares are approximate.", "A shell's centre is the mean energy of the middle 80% of its filled states, over all its element's atoms, and its marks are the means around their 10% and 90% points. Its count includes its share of the bonds, so a formally empty shell has one too.", "Energies are from the valence-band top, and states are counted down to −12 eV, or −17 for As 4s, As 4p and S 3p. A shell may have gaps between its marks, so its centre is a mean and needn't be a level. Weight in a distant band can pull a mark far out, and the centre too.", "The shares of the highest filled and the lowest empty state are means over any states that are degenerate with them. Those within 0.3 eV can differ, since a flatter band nearby can outweigh that state.", "The rest of the states lies in shells that aren't named, such as most elements' outer s, or in no orbital, as between the atoms. Most metals' empty p shells aren't projected on, so their neighbours' counts and shares take in part of that weight.", "The remaining notes are on the crystal's structure and ground state.", "r²SCAN can choose the wrong magnetic order, or give one to a crystal that really has none."], "caution": "The crystal's structure or ground state is in some doubt; see the notes after the results.", "structure": {"cell": {"a": 5.38, "c": 32.871}, "sites": [["Ag", "8d", 0.2272, 0.2574, 0.4678], ["Mn", "4c", 0.2904, 0.2904, 0.625], ["Mn", "4c", 0.7922, 0.7922, 0.625], ["As", "8d", 0.2376, 0.2574, 0.3], ["S", "8d", 0.1607, 0.2085, 0.0497], ["S", "8d", 0.1947, 0.3068, 0.3698], ["S", "8d", 0.2926, 0.3426, 0.5491]], "relaxed_in": "r²SCAN", "starting_structure": "a calculated one from the Materials Cloud three-dimensional crystals database, as copied in the data set Massive Atomic Diversity"}, "values": {"filled_shells": {"Ag 4d": {"electrons_per_atom": 9.9, "centre_eV": -3.25, "lower_mark_eV": -4.4, "upper_mark_eV": -1.7}, "Mn 3d": {"electrons_per_atom": 5.3, "centre_eV": -2.97, "lower_mark_eV": -4.5, "upper_mark_eV": -1.1}, "As 4s": {"electrons_per_atom": 1.8, "centre_eV": -10.83, "lower_mark_eV": -15.4, "upper_mark_eV": -2.7}, "As 4p": {"electrons_per_atom": 2.7, "centre_eV": null, "lower_mark_eV": null, "upper_mark_eV": -1.6}, "S 3p": {"electrons_per_atom": 4.8, "centre_eV": -3.43, "lower_mark_eV": -6.1, "upper_mark_eV": -0.9}}, "shares_within_0.3_eV_of_the_valence_band_top_percent": {"S 3p": 62, "Mn 3d": 16, "Ag 4d": 15, "As 4p": 2, "As 4s": 1, "the rest": 4}, "shares_within_0.3_eV_of_the_conduction_band_bottom_percent": {"As 4p": 36, "S 3p": 24, "Mn 3d": 16, "As 4s": 5, "Ag 4d": 2, "the rest": 17}, "shares_of_the_highest_filled_state_percent": {"S 3p": 66, "Ag 4d": 25, "Mn 3d": 5, "As 4p": 2, "the rest": 2}, "shares_of_the_lowest_empty_state_percent": {"As 4p": 32, "S 3p": 24, "Mn 3d": 15, "As 4s": 8, "Ag 4d": 2, "the rest": 19}}, "ground_state": {"method": "r²SCAN", "program": "our DFT code", "energy_above_hull_meV_per_atom": 21, "magnetic_order": "antiferromagnetic"}, "notes_on_the_results": {"notes": ["Part of As 4p lies far down, among the s bands, which pull its lower mark down to −13.3 eV, and can pull its centre too, which comes out at −5.27 eV, so neither is given as a value.", "The remaining notes are on the crystal's structure and ground state.", "Without a U, the gap in r²SCAN of a compound with moments on an open d shell can be several times too narrow."]}, "run_times": {"this_property": ["Our DFT code, r²SCAN single point with density of states (96 atoms, 48 k-points, 192-point k-mesh for the density of states, spin-polarised): 46 min on 16 vCPUs (AMD EPYC)."]}}